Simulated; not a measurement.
{"formula": "NdNi2As2", "space_group": "P4/nmm", "property": "electron–phonon coupling and superconductivity", "method": {"name": "Harmonic phonons and their coupling to the electrons by linear response in r²SCAN, without spin–orbit coupling, and then the isotropic Eliashberg equations, with an assumed μ* of 0.13, the conventional value (arXiv:cond-mat/9604124), which we take at the phonons' root mean square energy", "program": "our DFT code", "known_error": "In our tests on 39 superconductors it gave 0.3 to 5.5 times the measured transition temperature, and typically 1.3 times, on 20 its λ was typically 1.5 times the value inferred from experiment, and a few metals that hardly superconduct, or don't, got transitions of up to 12 K, but no crystal in those tests has 4f moments."}, "notes": ["The mesh of phonons stands for a supercell 12 Å wide. The electrons' smearing of 0.4 eV, with which the phonons were calculated, can hide a weak charge-density wave. For the sums over the Fermi surface, the phonons and their coupling were interpolated onto a much denser mesh.", "The 4f moments of Nd, which would break the pairs and could remove any transition, are left out.", "In our test, V and two compounds of Ni got three to five times their measured transitions, and other crystals that are rich in V, Cr or Ni may too.", "Our own script gets the gap at 0 K, which is Δ and not 2Δ, from the isotropic transition by Mitrović's fit, the coherence length from that gap, and the penetration depth from λ and the plasma energy, as means over directions for a crystal without defects.", "The remaining notes are on the crystal's structure and ground state.", "Nd is calculated as trivalent, with its 4f electrons held in the core, so their moment and levels are left out. Its PAW file is pslibrary's, regenerated with an added f projector that was set by agreement with VASP."], "caution": "Some of these results are doubtful; see the notes after them.", "values": {"electron_phonon_coupling_lambda": 0.5, "lambda_by_the_element_that_moves": {"Nd": 0.09, "Ni": 0.25, "As": 0.16}, "three_lowest_branches_share_of_lambda_percent": 51, "most_strongly_coupled_share_of_the_zone_that_gives_half_of_lambda_percent": 37, "superconducting_temperature_without_4f_moments_K": 0.79, "superconducting_temperature_at_other_mu_star_without_4f_moments_K": {"0.10": 1.4, "0.16": 0.41}, "superconducting_temperature_anisotropic_without_4f_moments_K": 1.8, "superconducting_temperature_by_mcmillans_formula_without_4f_moments_K": 0.9, "superconducting_temperature_by_allen_and_dynes_formula_without_4f_moments_K": 0.92, "superconducting_gap_without_4f_moments_meV": 0.12, "gap_spread_without_4f_moments_percent": 150, "london_penetration_depth_without_4f_moments_nm": 61, "coherence_length_without_4f_moments_nm": 630, "sommerfeld_coefficient_with_phonon_enhancement_mJ_per_K2_per_mol_of_formula_units": 5.9, "states_of_both_spins_at_fermi_level_per_eV_per_atom": 0.33, "plasma_energy_eV": 3.9, "root_mean_square_fermi_speed_1e6_m_per_s": 0.55, "coupling_weighted_logarithmic_mean_phonon_energy_meV": 10, "coupling_weighted_root_mean_square_phonon_energy_meV": 14, "lambda_times_mean_square_phonon_energy_meV2": 91, "phonon_energy_below_which_half_of_lambda_lies_meV": 9.0, "highest_phonon_energy_meV": 32}, "structure": {"origin_choice": 2, "cell": {"a": 4.199, "c": 9.373}, "sites": [["Nd", "2c", 0.25, 0.25, 0.2475], ["Ni", "2a", 0.75, 0.25, 0], ["Ni", "2c", 0.25, 0.25, 0.617], ["As", "2b", 0.75, 0.25, 0.5], ["As", "2c", 0.25, 0.25, 0.8717]], "relaxed_in": "r²SCAN", "starting_structure": "a measured one from the Crystallography Open Database"}, "ground_state": {"method": "r²SCAN", "program": "our DFT code", "energy_above_hull_meV_per_atom": 0, "magnetic_order_without_4f_moments": "none"}, "notes_on_the_results": {"notes": ["The anisotropic transition temperature is from equations that let the gap vary over the Fermi surface, and follow the density of states away from the Fermi level. At a quarter of that temperature, the middle 90% of the states at the Fermi level have gaps of 0.02 to 0.31 meV, a spread of 154% of their mean.", "With an eighth of the points on the mesh for the Fermi surface, λ comes out within 1%, and the transition within 0.1 K. The full mesh's density of states is within 3% of the converged one. The phonons' own mesh wasn't refined. At q = (0, 0, 0.5), q = (0.5, 0, 0.5) and q = (0.5, 0.5, 0.5) in the reciprocal axes of the cell that is given, where a distortion would double the primitive cell, the phonons are merely interpolated, so an instability there could be missed.", "A run warned that the anisotropic equations gave gaps of both signs. An assumed μ* can then stand for too little repulsion, so their transition temperature may be too high.", "The remaining notes are on the crystal's structure and ground state.", "Learned potentials relaxed some other structures of this formula and put them higher, and DFT didn't calculate them, so one may still be lower."]}, "run_times": {"this_property": ["Our DFT code, r²SCAN single point, 2 runs (10 atoms): 7 s (64 k-points) and 38 s (576 k-points) on 4 vCPUs (Intel Xeon).", "Our DFT code, r²SCAN relaxation (10 atoms, 256 k-points, 4 steps): 8 s on 16 vCPUs (AMD EPYC).", "Our DFT code, r²SCAN DFPT electron–phonon coupling with its ground state, Boltzmann resistivity and Eliashberg equations (10 atoms, 216 k-points, 8-point q-mesh, 4,096-point fine k- and q-mesh): 34 min on 60 vCPUs (Intel Xeon).", "Together these used 34 vCPU-hours."]}}